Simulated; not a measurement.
{"formula": "TlTi2(PO4)3", "space_group": "R-3c", "property": "lattice thermal conductivity", "of": {"temperature_K": 300}, "method": {"name": "the phonons' Boltzmann equation with three-phonon, four-phonon and isotope scattering, and wave-like tunnelling between branches, on forces from r²SCAN", "program": "The DFT code, and phono3py 4.13, with our own scripts for the force constants, the four-phonon rates and the isotopes' scattering", "known_error": "In our test of r²SCAN near 300 K on 44 crystals that are bonded in three dimensions, it lay typically 13% above single crystals' measured values and 50% above polycrystals', and one in ten was off by a factor of 2. Our first tests had four-phonon rates from the quartic constants alone. With this record's method, on r²SCAN's or r²SCAN+rVV10's forces from the DFT code, 68 crystals' conductivities near 300 K lay a median of 12% above their measured values, and missed them by a factor of 1.3 on average. Most of those have no molecular ion."}, "notes": ["The crystal is taken as perfectly ordered, and any mixing of its elements on one kind of site, as in a solid solution, would usually lower the conductivity, and greatly if their masses differ widely.", "The conductivity is a mean over directions, for the perfect lattice as it is at 0 K, whether or not that survives to this temperature.", "The force constants were fitted to the forces in 40 randomly displaced supercells, with Born charges found by perturbation theory with r²SCAN.", "The strongest bonds set the cubic forces' share, which says little of a loosely held atom.", "The carriers' medians are weighted by the heat that each mode carries, and that of the free path needn't be the product of the other two. These medians follow whichever modes still carry the heat, so more scattering can raise them.", "Branches are counted from the lowest at each wavevector.", "The phonons' mesh has 225 wavevectors, and a listed mode's share of the heat is that of all its equivalent wavevectors together. The modes nearest Γ also stand for the longer waves that the mesh misses, so their shares, and those of the lowest frequencies, depend on the mesh.", "Tunnelling between branches is in the conductivity, and is left out of the shares of the heat and of the medians.", "Wavevectors q are in the reciprocal axes of the conventional cell.", "The vibrations are calculated without spin–orbit coupling, which can shift them with such heavy atoms.", "The remaining notes are on the crystal's structure and ground state.", "In a wide-gap oxide of Ti, V, Nb, Ta, Mo or W, the gap in r²SCAN is typically 0 to 15% below the measured edge of absorption, by our tests."], "values": {"conductivity_W_per_m_K": 2.1, "conductivity_by_axis_W_per_m_K": {"a": 1.9, "b": 1.9, "c": 2.5}, "isotopically_pure_conductivity_W_per_m_K": 2.1, "conductivity_in_100_nm_grains_W_per_m_K": 2.0, "conductivity_by_axis_within_one_100_nm_grain_W_per_m_K": {"a": 1.8, "b": 1.8, "c": 2.4}, "frequency_below_which_heat_is_carried_in_100_nm_grains_cm-1": {"50%": 147, "90%": 371}, "percent_of_heat_by_the_lowest_three_branches_in_100_nm_grains": 5, "lattice_thermal_diffusivity_mm2_per_s": 1.0, "isochoric_heat_capacity_MJ_per_m3_K": 2.08, "heat_carriers": {"median_free_path_nm": 2.7, "median_speed_km_per_s": 2.3, "median_lifetime_ps": 1.1, "percent_of_heat_capacity_that_carries_half_the_heat": 5.8}, "frequency_below_which_heat_is_carried_cm-1": {"50%": 136, "90%": 364}, "percent_of_heat_by_frequency_cm-1": {"0 to 50": 14, "50 to 100": 23, "100 to 150": 16, "150 to 200": 12, "200 to 250": 12, "250 to 300": 7, "300 to 350": 3, "350 to 400": 4, "400 to 450": 3, "over 450": 4}, "percent_of_heat_by_branch": {"1": 4, "2": 3, "3": 0, "4": 0, "5": 9, "6": 2, "7 to 108": 82}, "modes_that_carry_the_most_heat": [{"branch": 9, "at": "q = (1/5, 0, 0)", "equivalent_wavevectors": 6, "frequency_cm-1": 77, "speed_km_per_s": 5.6, "lifetime_ps": 3.1, "percent_of_heat": 3.4}, {"branch": 5, "at": "q = (1/5, 0, 0)", "equivalent_wavevectors": 6, "frequency_cm-1": 38, "speed_km_per_s": 3.3, "lifetime_ps": 8.8, "percent_of_heat": 3.3}, {"branch": 1, "at": "q = (0, 0, 1/3)", "equivalent_wavevectors": 2, "frequency_cm-1": 20, "speed_km_per_s": 3.3, "lifetime_ps": 36, "percent_of_heat": 2.0}, {"branch": 2, "at": "q = (0, 0, 1/3)", "equivalent_wavevectors": 2, "frequency_cm-1": 20, "speed_km_per_s": 3.3, "lifetime_ps": 36, "percent_of_heat": 2.0}, {"branch": 9, "at": "q = (1/5, 0, 2/3)", "equivalent_wavevectors": 6, "frequency_cm-1": 77, "speed_km_per_s": 4.0, "lifetime_ps": 3.7, "percent_of_heat": 1.3}, {"branch": 5, "at": "q = (0, 0, 1/3)", "equivalent_wavevectors": 2, "frequency_cm-1": 35, "speed_km_per_s": 6.9, "lifetime_ps": 4.9, "percent_of_heat": 1.2}, {"branch": 13, "at": "q = (1/5, 1/5, 1)", "equivalent_wavevectors": 12, "frequency_cm-1": 109, "speed_km_per_s": 4.2, "lifetime_ps": 1.8, "percent_of_heat": 1.1}, {"branch": 9, "at": "q = (0, 1/5, 1)", "equivalent_wavevectors": 6, "frequency_cm-1": 80, "speed_km_per_s": 4.1, "lifetime_ps": 3.5, "percent_of_heat": 1.1}], "heat_capacity_weighted_anharmonic_linewidth_percent_of_frequency": 2.8, "cubic_forces_at_classical_thermal_displacements_percent_of_harmonic": 13, "four_phonon_percent_of_heat_carrying_phonons_scattering": 7, "tunnelling_percent_of_conductivity": 34}, "structure": {"cell": {"a": 8.349, "c": 23.611}, "sites": [["Tl", "6b", 0, 0, 0], ["Ti", "12c", 0, 0, 0.1512], ["P", "18e", 0.2801, 0, 0.25], ["O", "36f", 0.0311, 0.2004, 0.8984], ["O", "36f", 0.0635, 0.2113, 0.1993]], "relaxed_in": "r²SCAN", "starting_structure": "a calculated one from the Materials Cloud three-dimensional crystals database, as copied in the data set Massive Atomic Diversity"}, "ground_state": {"method": "r²SCAN", "program": "dft", "energy_above_hull_meV_per_atom": 0, "magnetic_order": "none"}, "notes_on_the_results": {"notes": ["The isotopes' scattering is by Tamura's formula, with each atom's density of modes from our own sum over 9,259 wavevectors, in place of phono3py's widths.", "The four-phonon rates are our own sum of the golden rule. Beside the quartic constants, their amplitude has the cubic ones in second order, which cancel much of the quartic term where stiff bonds swing.", "Resonances, which the three-phonon rates already count, are subtracted from the four-phonon ones, and a rate that then falls below zero is set to zero.", "The conductivity along c may not be converged, since the mesh of phonons has no more wavevectors along c than the coarser one that checks it.", "The conductivity would be 5% higher without four-phonon scattering, and unchanged in the relaxation-time approximation.", "Our own correction for the longest sound waves, which phono3py's mesh samples poorly, gives 3% of the conductivity.", "The grains' walls are taken to scatter every phonon. The conductivity in grains includes 0.73 W/(m K) of tunnelling, which was calculated again with the walls' scattering added to the modes' widths. The values by axis within one grain include tunnelling.", "Tunnelling isn't calculated again for the mean values without four-phonon scattering and with one isotope of each element, but is held at 0.73 W/(m K).", "By the fitted force constants, the lowest optical mode at Γ is 33 cm⁻¹, moving the atoms mostly perpendicular to c, with 98% of its kinetic energy on Tl; and the lowest mode of the waves that double the cell, at q = (1/2, 0, 1/2), is 27 cm⁻¹, moving the atoms mostly perpendicular to c, with 88% of its kinetic energy on Tl. Under 40 cm⁻¹ the fit can be off by tens of cm⁻¹, and can hide a weak instability. A mode can be low because its atoms are heavy, so these shares needn't show which atom is held most loosely.", "A separate calculation of its harmonic spectrum, by frozen waves, found no imaginary mode at its own wavevectors."]}, "run_times": {"this_property": ["Drawing of randomly displaced supercells: 4 s on 4 vCPUs (AMD EPYC).", "r²SCAN single point, 44 runs: from 10 s (108 atoms, 2 k-points) to 54 s (180 atoms, 4 k-points) on 16 vCPUs (AMD EPYC), summing to 16 min.", "r²SCAN DFPT permittivity and Born charges with their ground state (36 atoms, 25 k-points, further k-points of its own for the field's response): 28 s on 16 vCPUs (AMD EPYC).", "phono3py and our own script, phonon Boltzmann transport with three-phonon scattering and randomly sampled four-phonon processes, after a fit of force constants to given forces (36 atoms, 225 three-phonon q-points): 20 min on 16 vCPUs (AMD EPYC).", "Together these used 9.7 vCPU-hours."]}}